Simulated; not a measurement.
{"formula": "NbPd6Al", "space_group": "P4/mmm", "property": "optical response and colour of a metal", "method": {"name": "r²SCAN", "program": "dft", "known_error": "In our tests on 21 metals, its reflectance near 633 nm missed the measured one by 4 percentage points in the median, but by 19 to 28 in copper, TiN and AuAl₂, and in an earlier test by 38 in VN."}, "notes": ["The spectrum is that of independent particles, without local fields or spin–orbit coupling. The free electrons' damping isn't calculated, but taken as 0.1 eV. The transitions between bands are smeared by 0.1 eV, and their lifetimes, which would smooth peaks and dips, are left out.", "A reflectance is a flat surface's at normal incidence, and the colour is that of its mirror reflection in daylight. They and ε are means over polarisations. The film is free-standing and has that mean ε, and the sunlight is AM1.5G. The sphere is far smaller than the wavelength, and a value for a range is a mean over photon energy. The dip is the lowest clear local minimum from 390 to 750 nm, and its place is only rough.", "The lowest plasmon is taken as the first energy at which ε₁ rises through zero with an ε₂ under 2, or under 5 if that zero is sharp."], "values": {"unscreened_plasma_energy_of_free_electrons_eV": 2.47, "least_unscreened_plasma_energy_over_polarisations_eV": 2.38, "polarisation_of_plasmon_and_onset": "none, as they are those of the mean ε", "lowest_plasmon_eV": null, "interband_onset_eV": null, "reflectance_percent": {"450 nm": 63, "550 nm": 66, "633 nm": 59, "650 nm": 59}, "permittivity_at_633_nm": {"ε1": 9.9, "ε2": 35}, "dip_in_reflectance": {"wavelength_nm": 650, "reflectance_percent": 59}, "interband_ε2": {"0.5 eV": 11, "0.75 eV": 26, "1 eV": 55, "1.25 eV": 52, "1.5 eV": 44, "2 eV": 36, "3 eV": 18, "5 eV": 7.1}, "colour_CIELAB": {"L*": 84, "a*": -5, "b*": 1, "C*": 5}, "sunlight_absorbed_by_an_opaque_piece_percent": 37, "daylight_through_a_10_nm_film_percent": 10, "width_of_hyperbolic_range_eV": 0.0, "absorption_of_a_small_sphere_in_water_um2_per_um3": {"400 to 700 nm": 9.3, "700 to 1350 nm": 2.6}, "mean_interband_ε2_from_800_to_2500_nm": 40}, "structure": {"cell": {"a": 3.908, "c": 7.795}, "sites": [["Nb", "1a", 0, 0, 0], ["Pd", "1c", 0.5, 0.5, 0], ["Pd", "1d", 0.5, 0.5, 0.5], ["Pd", "4i", 0, 0.5, 0.2495], ["Al", "1b", 0, 0, 0.5]], "relaxed_in": "r²SCAN", "starting_structure": "a calculated one from the Alexandria database"}, "ground_state": {"method": "r²SCAN", "program": "dft", "energy_above_hull_meV_per_atom": 0, "magnetic_order": "none"}, "notes_on_the_results": {"notes": ["The free electrons' plasma energy is 2.47 eV (2.5 across c and 2.4 along c). The mean ε₁ first rises through zero at 0.33 eV, but with an ε₂ of 26 that is too damped to count as a plasmon. The mean ε has no plasmon up to 24 eV.", "Up to 8 eV, the mean ε₂ of the transitions between bands has local peaks of 55 at 1.1 eV and 43 at 2.2 eV. It is already over 1 at 0.3 eV, the lowest energy that is looked at, so no onset is given.", "At 633 nm, depending on the polarisation, it reflects 60% across c and 57% along c, a contrast of 3 points.", "The absorption of a small sphere of it in water has no strong, clear peak between 0.5 and 5 eV, but rises to 76 μm² per μm³ by 5 eV. The sphere's plasmon needs ε₁ near −3.5 and a small ε₂."]}, "run_times": {"this_property": ["r²SCAN single point with independent-particle optics (8 atoms, 486 k-points, 136 bands, k·p interpolation between the k-points): 81 s on 4 vCPUs (AMD EPYC)."]}}